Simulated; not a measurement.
{"formula": "C17H11NdO11", "space_group": "P-1", "property": "orbital make-up of the electronic states", "method": {"name": "r²SCAN+rVV10, with Löwdin's projections of the states", "program": "our DFT code", "known_error": "In our tests on 61 crystals, our DFT code and VASP agreed within 0.05 eV on a centre and 1 point on a share nine times in ten, but another choice of orbitals often changes a share by 10 to 60% of itself, and typically moves a centre by 0.1 eV, or by 0.3 for an early metal's d and 0.7 for a metal's p."}, "notes": ["Our DFT code projects the states on free atoms' orbitals, made orthogonal by Löwdin's method, and our own script averages over energy, so counts and shares are approximate.", "A shell's centre is the mean energy of the middle 80% of its filled states, over all its element's atoms, and its marks are the means around their 10% and 90% points. Its count includes its share of the bonds, so a formally empty shell has one too.", "What a shell has below the lowest energy that is counted, as in the 2s bands of N, O and F, is left out, so its count can be short.", "Energies are from the valence-band top, and states are counted down to −12 eV. A shell may have gaps between its marks, so its centre is a mean and needn't be a level. Weight in a distant band can pull a mark far out, and the centre too.", "The shares of the highest filled and the lowest empty state are means over any states that are degenerate with them. Those within 0.3 eV can differ, since a flatter band nearby can outweigh that state.", "The rest of the states lies in shells that aren't named, such as most elements' outer s, or in no orbital, as between the atoms. Most metals' empty p shells aren't projected on, so their neighbours' counts and shares take in part of that weight.", "The d shell of Nd is wide enough to take in part of the neighbours' states, so its weight in the filled states can be too high.", "The remaining notes are on the crystal's structure and ground state.", "Nd is calculated as trivalent, with its 4f electrons held in the core, so their moment and levels are left out. Its PAW file is pslibrary's, regenerated with an added f projector that was set by agreement with VASP.", "The gap in r²SCAN+rVV10 is usually too narrow, but the 4f levels that are left out, above all Pr's and Tb's, can really lie inside a wide gap, and make the real one narrower still."], "values": {"filled_shells": {"Nd 5d": {"electrons_per_atom": 1.1, "centre_eV": -4.15, "lower_mark_eV": -7.6, "upper_mark_eV": -1.4}, "H 1s": {"electrons_per_atom": 0.6, "centre_eV": -6.03, "lower_mark_eV": -9.8, "upper_mark_eV": -3.2}, "C 2p": {"electrons_per_atom": 2.5, "centre_eV": -5.13, "lower_mark_eV": -9.7, "upper_mark_eV": -0.9}, "O 2p": {"electrons_per_atom": 4.6, "centre_eV": -3.74, "lower_mark_eV": -7.8, "upper_mark_eV": -1.0}}, "shares_within_0.3_eV_of_the_valence_band_top_percent": {"C 2p": 67, "O 2p": 31, "H 1s": 1, "the rest": 1}, "shares_within_0.3_eV_of_the_conduction_band_bottom_percent": {"C 2p": 77, "O 2p": 17, "Nd 5d": 2, "the rest": 4}, "shares_of_the_highest_filled_state_percent": {"C 2p": 68, "O 2p": 30, "the rest": 1}, "shares_of_the_lowest_empty_state_percent": {"C 2p": 76, "O 2p": 17, "Nd 5d": 3, "the rest": 4}}, "structure": {"cell": {"a": 8.808, "b": 8.715, "c": 12.559, "alpha": 81.83, "beta": 69.72, "gamma": 60.02}, "sites": [["Nd", "2i", 0.0831, 0.27, 0.0862], ["H", "2i", 0.0553, 0.0432, 0.348], ["H", "2i", 0.0635, 0.5384, 0.2709], ["H", "2i", 0.1367, 0.501, 0.6033], ["H", "2i", 0.16, 0.2323, 0.5621], ["H", "2i", 0.2133, 0.9043, -0.0088], ["H", "2i", 0.2695, 0.6032, 0.5169], ["H", "2i", 0.3407, 0.8744, 0.3854], ["H", "2i", 0.3892, 0.9344, 0.9462], ["H", "2i", 0.3809, 0.8289, 0.7889], ["H", "2i", 0.4537, 0.684, 0.0352], ["H", "2i", 0.4922, 0.4958, 0.6392], ["C", "2i", 0.1101, 0.9758, 0.7038], ["C", "2i", 0.153, 0.6455, 0.0606], ["C", "2i", 0.183, 0.5569, 0.2506], ["C", "2i", 0.2482, 0.6144, 0.1444], ["C", "2i", 0.2465, 0.4893, 0.525], ["C", "2i", 0.2583, 0.024, 0.6767], ["C", "2i", 0.2644, 0.1591, 0.6035], ["C", "2i", 0.2696, 0.5261, 0.3312], ["C", "2i", 0.3313, 0.3924, 0.8381], ["C", "2i", 0.3241, 0.1323, 0.2319], ["C", "2i", 0.3912, 0.93, 0.7307], ["C", "2i", 0.4001, 0.6411, 0.1178], ["C", "2i", 0.4059, 0.1987, 0.5865], ["C", "2i", 0.4294, 0.54, 0.3029], ["C", "2i", 0.4523, 0.9046, 0.3673], ["C", "2i", 0.4616, 0.0367, 0.2934], ["C", "2i", 0.492, 0.6001, 0.1965], ["O", "2i", 0.0316, 0.0065, 0.6247], ["O", "2i", 0.0674, 0.9086, 0.7939], ["O", "2i", 0.0728, 0.5563, 0.0656], ["O", "2i", 0.1474, 0.7596, 0.9862], ["O", "2i", 0.1578, 0.1638, 0.2775], ["O", "2i", 0.1888, 0.4811, 0.4357], ["O", "2i", 0.2087, 0.5073, 0.796], ["O", "2i", 0.2582, 0.9874, -0.0067], ["O", "2i", 0.3148, 0.2799, 0.9085], ["O", "2i", 0.3764, 0.1802, 0.1319], ["O", "2i", 0.416, 0.3385, 0.5252]], "relaxed_in": "r²SCAN+rVV10", "starting_structure": "a measured one from the Crystallography Open Database"}, "ground_state": {"method": "r²SCAN+rVV10", "program": "our DFT code", "energy_above_hull_meV_per_atom": 184, "magnetic_order_without_4f_moments": "none"}, "run_times": {"this_property": ["Our DFT code, r²SCAN+rVV10 single point with density of states (80 atoms, 48 k-points, 320-point k-mesh for the density of states): 12 min on 16 vCPUs (AMD EPYC)."]}}